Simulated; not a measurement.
{"formula": "TlSb(CO3)2", "space_group": "C2/c", "property": "refractive index and optical absorption", "method": {"name": "r²SCAN+rVV10 by independent particles, moved to HSE06's gap, without excitons, local fields, phonons or spin–orbit coupling", "program": "dft", "known_error": "In our tests on 54 crystals with direct gaps over 1.2 eV, it missed the refractive index measured below the gap by 3% on average, while Abbe numbers were about a quarter too high, and absorption near the edge was often only half the measured."}, "notes": ["The onsets share the error of HSE06's gap. In our tests on 56 compounds of Tl, Pb or Bi, HSE06 without spin–orbit coupling missed the measured gap by 0.5 eV on average, and was usually too wide.", "Coordinates of k are in the reciprocal axes of the conventional cell.", "The remaining notes are on the crystal's structure and ground state.", "The gap in r²SCAN+rVV10 is typically 20 to 30% too narrow, by our tests.", "With spin–orbit coupling a gap in r²SCAN+rVV10 is usually too narrow, so it needn't be nearer the real one than the gap without."], "caution": "Some of these results are doubtful; see the notes after them.", "structure": {"cell": {"a": 10.645, "b": 8.009, "c": 7.811, "beta": 120.03}, "sites": [["Tl", "4e", 0, 0.0446, 0.25], ["Sb", "4e", 0, 0.5747, 0.25], ["C", "8f", 0.2119, 0.3831, 0.2958], ["O", "8f", 0.0774, 0.3853, 0.1375], ["O", "8f", 0.1857, 0.1927, 0.6987], ["O", "8f", 0.2182, 0.4722, 0.4394]], "relaxed_in": "r²SCAN+rVV10", "starting_structure": "a calculated one from the Alexandria database"}, "values": {"refractive_index_at_long_wavelengths": 1.9, "electronic_permittivity": 3.6, "refractive_index_at_589_nm": 1.94, "refractive_index_at_589_nm_by_polarisation": {"along b": 1.86, "at 5° from c": 1.93, "nearly perpendicular to the bc plane": 2.03}, "birefringence_at_long_wavelengths": 0.161, "birefringence_at_589_nm": 0.174, "abbe_number": 29, "onset_of_direct_absorption_at_1_per_μm_eV": 4.94, "onset_above_band_gap_eV": 0.52, "onset_of_direct_absorption_at_10_per_μm_eV": 5.3, "direct_absorption_at_589_nm_per_μm": 0, "efficiency_of_an_ideal_solar_cell_0.5_μm_thick_by_direct_absorption_percent": 0.0}, "ground_state": {"method": "r²SCAN+rVV10", "program": "dft", "energy_above_hull_meV_per_atom": 37, "magnetic_order": "none"}, "notes_on_the_results": {"notes": ["Every transition is moved up by 0.84 eV, which makes the least direct gap 4.48 eV, as in HSE06. The band gap in HSE06 is 4.42 eV, and without phonons nothing is absorbed between the two.", "The transition across r²SCAN+rVV10's least direct gap, at the zone-boundary point k = (1, 0, 0), is weak: its Kane energy 2|p|²/m is 0.10 eV, as a mean over polarisations. That is summed over the 2 transitions within about 0.03 eV of the lowest. The first transition at that point whose mean Kane energy is 1 eV or more lies 0.54 eV higher.", "Direct absorption that is under 1 per μm, but can still matter in a thick piece, begins at the least direct gap of 4.48 eV.", "Some polarisation reaches 1 per μm at 4.67 eV, and at 5.21 eV all of them do, a spread of 0.54 eV. The first polarisation lies at 3° from c and the last at 44° from a, 79° apart.", "Up to 11 eV, the mean ε₂, smoothed by 0.1 eV, has peaks of 4.9 at 7.3 eV and 4.8 at 9.0 eV.", "Local fields, which are strong in a molecule or a molecular ion, would lower the index most along its bonds, and can halve the birefringence, though they hardly changed a carbonate's. If p, d or f levels of Tl and Sb form a band edge, spin–orbit coupling mixes them, which can brighten a weak or forbidden transition, though not one that parity forbids, and can shrink the spread between polarisations.", "Spin–orbit coupling, which is left out, narrows the least direct gap by 0.19 eV, and may move the onsets by as much.", "The remaining notes are on the crystal's structure and ground state.", "The crystal's relaxation moved far from the starting structure.", "The crystal's strongest bonds, judged by their lengths, formed chains before its relaxation, and now form a three-dimensional network."]}, "run_times": {"this_property": ["HSE06 single point with band energies (20 atoms, 18 k-points, bands at 6 k-points): 16 s on 16 vCPUs (Intel Xeon).", "r²SCAN+rVV10 single point with independent-particle optics (20 atoms, 60 k-points, 134 bands, k·p interpolation between the k-points): 70 s on 4 vCPUs (Intel Xeon).", "r²SCAN+rVV10 single point with independent-particle optics (20 atoms, 60 k-points, 1 k-point for the optics, 36 empty bands): 17 s on 16 vCPUs (Intel Xeon).", "Together these used 13 vCPU-minutes."]}}